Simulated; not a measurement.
{"formula": "ZrNF", "space_group": "R-3m", "property": "infrared spectrum", "method": {"name": "r²SCAN, from the harmonic vibrations at Γ and the Born charges", "program": "dft", "known_error": "In our tests of r²SCAN on 200 measured infrared and Raman lines of 41 crystals, half of the frequencies were within 1.6% and nine in ten within 7%, soft ones worst, but no intensity was compared with a measurement."}, "notes": ["By symmetry, the optical modes are 3A1g + 3Eg, seen in Raman spectra alone; and 2A2u + 2Eu, seen in infrared spectra alone.", "Only a few kinds of bond are examined in naming a mode's motion, so it may also stretch others.", "The lines are at their harmonic, transverse frequencies. Stability away from Γ wasn't calculated. Intensities are areas, averaged over directions and for a mole of the formula as it's written. A relative one has the largest as 100, and is null where symmetry forbids the line. Brackets give the direction of the field that is absorbed. Only the main shares of the kinetic energy are given.", "The remaining notes are on the crystal's structure and ground state.", "The gap in r²SCAN is typically 20 to 30% too narrow, by our tests."], "caution": "The crystal's structure or ground state is in some doubt; see the notes after the results.", "values": {"infrared_active_lines": 4, "strongest_line_cm-1": 536, "its_intensity_km_per_mol": 1813, "total_intensity_km_per_mol": 3286, "highest_polar_longitudinal_frequency_cm-1": 742, "lines": [{"frequency_cm-1": 159, "symmetry": "Eg", "relative_intensity": null, "raman_active": true, "kinetic_energy": "Zr 98%"}, {"frequency_cm-1": 209, "symmetry": "Eu (⊥ c)", "relative_intensity": 45, "raman_active": false, "kinetic_energy": "F 80%, Zr 20%"}, {"frequency_cm-1": 240, "symmetry": "A2u (∥ c)", "relative_intensity": 26, "raman_active": false, "kinetic_energy": "F 78%, Zr 21%"}, {"frequency_cm-1": 244, "symmetry": "A1g", "relative_intensity": null, "raman_active": true, "kinetic_energy": "Zr 70%, F 28%"}, {"frequency_cm-1": 341, "symmetry": "Eg", "relative_intensity": null, "raman_active": true, "kinetic_energy": "F 96%"}, {"frequency_cm-1": 400, "symmetry": "A1g", "relative_intensity": null, "raman_active": true, "kinetic_energy": "F 70%, Zr 29%"}, {"frequency_cm-1": 536, "symmetry": "Eu (⊥ c)", "relative_intensity": 100, "raman_active": false, "kinetic_energy": "N 88%", "motion": "stretches Zr–N"}, {"frequency_cm-1": 596, "symmetry": "Eg", "relative_intensity": null, "raman_active": true, "kinetic_energy": "N 95%", "motion": "stretches Zr–N"}, {"frequency_cm-1": 602, "symmetry": "A1g", "relative_intensity": null, "raman_active": true, "kinetic_energy": "N 97%", "motion": "stretches Zr–N"}, {"frequency_cm-1": 617, "symmetry": "A2u (∥ c)", "relative_intensity": 11, "raman_active": false, "kinetic_energy": "N 87%", "motion": "stretches Zr–N"}]}, "structure": {"cell": {"a": 3.651, "c": 18.371}, "sites": [["Zr", "6c", 0, 0, 0.2362], ["N", "6c", 0, 0, 0.1199], ["F", "6c", 0, 0, 0.3673]], "relaxed_in": "r²SCAN", "starting_structure": "a calculated one from the Alexandria database"}, "ground_state": {"method": "r²SCAN", "program": "dft", "energy_above_hull_meV_per_atom": 40, "magnetic_order": "none"}, "notes_on_the_results": {"notes": ["The Born charges, as means over directions and each element's atoms, are 4.79 for Zr, −3.04 for N and −1.75 for F. A line's dipole needn't follow from the mean Born charges, since their principal values run from −3.60 to −1.91 for N.", "The remaining notes are on the crystal's structure and ground state.", "The crystal lies 40 meV per atom above another structure of this formula, one from the Materials Project in space group P2_1/c."]}, "run_times": {"this_property": ["r²SCAN DFPT Γ-point phonons, permittivity and Born charges with their ground state (6 atoms, 242 k-points, further k-points of its own for the field's response): 10 s on 16 vCPUs (AMD EPYC)."]}}